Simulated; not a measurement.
{"formula": "La2GaSbO7", "space_group": "Imma", "property": "lattice thermal conductivity", "of": {"temperature_K": 600}, "method": {"name": "the phonons' Boltzmann equation with three-phonon, four-phonon and isotope scattering, and wave-like tunnelling between branches, on forces from r²SCAN", "program": "The DFT code, phono3py 4.13 and FourPhonon 1.3, with our own scripts for the force constants", "known_error": "In our test of r²SCAN near 300 K on 7 crystals with such strongly damped phonons, it was typically a factor of 1.4 from the measured value, and mostly too low."}, "notes": ["The crystal is taken as perfectly ordered, and any mixing of its elements on one kind of site, as in a solid solution, would usually lower the conductivity, and greatly if their masses differ widely.", "The conductivity is a mean over directions, for the perfect lattice as it is at 0 K, whether or not that survives to this temperature.", "The force constants were fitted to the forces in 64 randomly displaced supercells, with Born charges found by perturbation theory with r²SCAN.", "The strongest bonds set the cubic forces' share, which says little of a loosely held atom.", "The carriers' medians are weighted by the heat that each mode carries, and that of the free path needn't be the product of the other two. These medians follow whichever modes still carry the heat, so more scattering can raise them.", "Branches are counted from the lowest at each wavevector.", "The phonons' mesh has 250 wavevectors, and a listed mode's share of the heat is that of all its equivalent wavevectors together. The modes nearest Γ also stand for the longer waves that the mesh misses, so their shares, and those of the lowest frequencies, depend on the mesh. The four-phonon rates are sampled at random, so the lifetime and share of a mode that is scattered mostly that way can be far off.", "Tunnelling between branches is in the conductivity, and is left out of the shares of the heat and of the medians.", "An element's sites are numbered in the order in which the structure lists them.", "Wavevectors q are in the reciprocal axes of the conventional cell.", "The values leave out spin–orbit coupling.", "The remaining notes are on the crystal's structure and ground state.", "The gap in r²SCAN is typically 20 to 30% too narrow, by our tests."], "caution": "Some of these results are doubtful; see the notes after them.", "values": {"conductivity_W_per_m_K": 1.9, "conductivity_by_axis_W_per_m_K": {"a": 1.8, "b": 2.1, "c": 1.9}, "isotopically_pure_conductivity_W_per_m_K": 1.9, "conductivity_in_100_nm_grains_W_per_m_K": 1.7, "conductivity_by_axis_within_one_100_nm_grain_W_per_m_K": {"a": 1.6, "b": 1.9, "c": 1.6}, "frequency_below_which_heat_is_carried_in_100_nm_grains_cm-1": {"50%": 77, "90%": 310}, "percent_of_heat_by_the_lowest_three_branches_in_100_nm_grains": 36, "lattice_thermal_diffusivity_mm2_per_s": 0.66, "isochoric_heat_capacity_MJ_per_m3_K": 2.92, "heat_carriers": {"median_free_path_nm": 7.2, "median_speed_km_per_s": 3.0, "median_lifetime_ps": 2.0, "percent_of_heat_capacity_that_carries_half_the_heat": 0.63}, "frequency_below_which_heat_is_carried_cm-1": {"50%": 69, "90%": 275}, "percent_of_heat_by_frequency_cm-1": {"0 to 50": 27, "50 to 100": 42, "100 to 150": 8, "150 to 200": 7, "200 to 250": 5, "250 to 300": 3, "300 to 350": 2, "350 to 400": 1, "400 to 450": 1, "450 to 500": 0, "over 500": 5}, "percent_of_heat_by_branch": {"1": 10, "2": 18, "3": 9, "4": 18, "5": 10, "6": 4, "7 to 66": 32}, "modes_that_carry_the_most_heat": [{"branch": 4, "at": "q = (0, 0, 1/5)", "equivalent_wavevectors": 2, "frequency_cm-1": 40, "speed_km_per_s": 6.2, "lifetime_ps": 16, "percent_of_heat": 6.8}, {"branch": 4, "at": "q = (1/5, 0, 0)", "equivalent_wavevectors": 2, "frequency_cm-1": 59, "speed_km_per_s": 6.3, "lifetime_ps": 6.1, "percent_of_heat": 4.7}, {"branch": 4, "at": "q = (0, 1/5, 0)", "equivalent_wavevectors": 2, "frequency_cm-1": 57, "speed_km_per_s": 6.1, "lifetime_ps": 6.1, "percent_of_heat": 4.3}, {"branch": 1, "at": "q = (0, 1/5, 0)", "equivalent_wavevectors": 2, "frequency_cm-1": 29, "speed_km_per_s": 3.2, "lifetime_ps": 20, "percent_of_heat": 3.7}, {"branch": 5, "at": "q = (1/5, 0, 1/5)", "equivalent_wavevectors": 4, "frequency_cm-1": 72, "speed_km_per_s": 6.3, "lifetime_ps": 2.8, "percent_of_heat": 3.4}, {"branch": 5, "at": "q = (1/5, 1/5, 0)", "equivalent_wavevectors": 4, "frequency_cm-1": 79, "speed_km_per_s": 5.7, "lifetime_ps": 3.3, "percent_of_heat": 3.2}, {"branch": 2, "at": "q = (0, 1/5, 1/5)", "equivalent_wavevectors": 4, "frequency_cm-1": 37, "speed_km_per_s": 3.2, "lifetime_ps": 9.9, "percent_of_heat": 3.0}, {"branch": 6, "at": "q = (1/5, 1/5, 1/5)", "equivalent_wavevectors": 8, "frequency_cm-1": 88, "speed_km_per_s": 5.3, "lifetime_ps": 1.8, "percent_of_heat": 2.7}], "heat_capacity_weighted_anharmonic_linewidth_percent_of_frequency": 7.3, "cubic_forces_at_classical_thermal_displacements_percent_of_harmonic": 20, "four_phonon_percent_of_heat_carrying_phonons_scattering": 18, "tunnelling_percent_of_conductivity": 35}, "structure": {"cell": {"a": 7.402, "b": 7.509, "c": 10.539}, "sites": [["La", "4a", 0, 0, 0], ["La", "4c", 0.25, 0.25, 0.25], ["Ga", "4d", 0.25, 0.25, 0.75], ["Sb", "4b", 0, 0, 0.5], ["O", "4e", 0, 0.25, 0.1258], ["O", "4e", 0, 0.25, 0.4267], ["O", "4e", 0, 0.25, 0.8265], ["O", "16j", 0.1969, 0.045, 0.6244]], "relaxed_in": "r²SCAN", "starting_structure": "a guess, made by putting other elements into another crystal's structure, and relaxing or resizing it with learned potentials"}, "ground_state": {"method": "r²SCAN", "program": "dft", "energy_above_hull_meV_per_atom": 22, "magnetic_order": "none"}, "notes_on_the_results": {"notes": ["The conductivity would be 17% higher without four-phonon scattering, and unchanged in the relaxation-time approximation.", "Our own correction for the longest sound waves, which phono3py's mesh samples poorly, gives 10% of the conductivity.", "The grains' walls are taken to scatter every phonon. The conductivity in grains includes 0.68 W/(m K) of tunnelling, which was calculated again with the walls' scattering added to the modes' widths. The values by axis within one grain include tunnelling.", "Tunnelling isn't calculated again for the mean values without four-phonon scattering and with one isotope of each element, but is held at 0.68 W/(m K).", "By the fitted force constants, the lowest optical mode at Γ is 29 cm⁻¹, with 97% of its kinetic energy on La (79% on La1 and 18% on La2); and the lowest mode of the waves that double the cell, at q = (1/2, 0, 1/2), is 35 cm⁻¹, with 98% of its kinetic energy on La (92% on La1). Under 40 cm⁻¹ the fit can be off by tens of cm⁻¹, and can hide a weak instability. A mode can be low because its atoms are heavy, so these shares needn't show which atom is held most loosely.", "At 600 K its phonons are strongly damped. Heat then also shifts their frequencies, which is left out, and can change the value by a third or more.", "A separate calculation of its harmonic spectrum, by frozen waves, found no imaginary mode at its own wavevectors."]}, "run_times": {"this_property": ["Drawing of randomly displaced supercells: 2 s on 4 vCPUs (AMD EPYC).", "r²SCAN single point, 52 runs: from 11 s (110 atoms, 2 k-points) to 33 s (110 atoms, 2×2×2 k-mesh) on 16 vCPUs (AMD EPYC), summing to 13 min.", "r²SCAN single point, 16 runs: from 24 s to 30 s (both of those: 66 atoms, 4 k-points) on 4 vCPUs (AMD EPYC), summing to 7.1 min.", "r²SCAN DFPT permittivity and Born charges with their ground state (22 atoms, 72 k-points, further k-points of its own for the field's response): 23 s on 16 vCPUs (AMD EPYC).", "phono3py and FourPhonon, phonon Boltzmann transport with three-phonon scattering and randomly sampled four-phonon processes, after a fit of force constants to given forces (22 atoms, 250 three-phonon q-points): 3.9 min on 16 vCPUs (AMD EPYC).", "Together these used 5.1 vCPU-hours."]}}